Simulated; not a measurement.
{"formula": "C10H20Br2GeS4", "space_group": "P2/c", "property": "band gap", "method": {"name": "HSE06, without phonons or spin–orbit coupling, but for the values that name the coupling", "program": "dft", "known_error": "In our tests on 150 semiconductors to which it gave 1 to 4 eV, HSE06 missed the measured gap by 0.3 eV on average, and was up to about 1 eV too narrow in ionic ones."}, "notes": ["Coordinates of k are in the reciprocal axes of the conventional cell."], "values": {"band_gap_eV": 3.68, "gap_type": "indirect", "valence_top_at": "zone-boundary point k = (0.5, 0.5, 0)", "conduction_bottom_at": "Γ", "least_direct_gap_eV": 4.06, "least_direct_gap_at": "Γ", "band_gap_with_spin_orbit_eV": 3.67}, "structure": {"cell": {"a": 10.155, "b": 4.882, "c": 18.082, "beta": 112.23}, "sites": [["Ge", "2e", 0, 0.2215, 0.25], ["C", "4g", 0.21, 0.1214, 0.4898], ["C", "4g", 0.2109, 0.0887, 0.0525], ["C", "4g", 0.2642, 0.0019, 0.4291], ["C", "4g", 0.3561, 0.0622, 0.3036], ["C", "4g", 0.5057, 0.0339, 0.8537], ["H", "4g", 0.1008, 0.1951, 0.4599], ["H", "4g", 0.1381, 0.2574, 0.0247], ["H", "4g", 0.1957, 0.1644, 0.8952], ["H", "4g", 0.1754, 0.0056, 0.5966], ["H", "4g", 0.2879, 0.1142, 0.7774], ["H", "4g", 0.2744, 0.2993, 0.5187], ["H", "4g", 0.3712, 0.0803, 0.9597], ["H", "4g", 0.355, 0.197, 0.255], ["H", "4g", 0.4516, 0.1505, 0.6839], ["H", "4g", 0.505, 0.1724, 0.901], ["S", "4g", 0.2733, 0.2615, 0.3594], ["S", "4g", 0.3803, 0.2577, 0.104], ["Br", "4g", 0.0745, 0.4487, 0.6686]], "relaxed_in": "r²SCAN+rVV10", "starting_structure": "a measured one from the Crystallography Open Database"}, "ground_state": {"method": "r²SCAN+rVV10", "program": "dft", "energy_above_hull_meV_per_atom": 71, "band_gap_eV": 2.94, "magnetic_order": "none"}, "notes_on_the_results": {"notes": ["The gap with spin–orbit coupling is HSE06's, less the 0.01 eV that the coupling takes from the gap in r²SCAN on this structure."]}, "run_times": {"this_property": ["HSE06 single point with band energies (74 atoms, 15 k-points, bands at 8 k-points): 60 s on 32 vCPUs (AMD EPYC).", "r²SCAN single point, 2 runs (74 atoms): 10 s (12 k-points) and 22 s (48 k-points) on 16 vCPUs (AMD EPYC).", "r²SCAN single point with band energies, 3 runs (74 atoms, 12 k-points): from 16 s (bands at 17 k-points) to 27 s (bands at 61 k-points) on 16 vCPUs (AMD EPYC), summing to 61 s.", "r²SCAN+SOC single point with band energies (74 atoms, 12 k-points, with a search for the band edges over many further k-points): 35 s on 16 vCPUs (AMD EPYC).", "Together these used 66 vCPU-minutes.", "Of these, the runs added for a study of the band edges with spin–orbit coupling (methods run: r²SCAN, r²SCAN+SOC) used 34 vCPU-minutes.", "A calculation may also rest on runs that weren't added for it."]}}